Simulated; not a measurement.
{"formula": "Y3GeO7", "space_group": "C222_1", "property": "infrared spectrum", "method": {"name": "r²SCAN, from the harmonic vibrations at Γ and the Born charges, with those charges from Berry phases, and with the electronic permittivity in HSE06", "program": "dft", "known_error": "In our tests of r²SCAN on 200 measured infrared and Raman lines of 41 crystals, half of the frequencies were within 1.6% and nine in ten within 7%, soft ones worst, but no intensity was compared with a measurement; none of those tests was on a magnet."}, "notes": ["In our tests HSE06's electronic permittivity was 5% below the measured one in MnO, and 7 to 25% below PBEsol+U's in four oxides.", "By symmetry, the optical modes are 14A, seen in Raman spectra alone; and 18B1 + 15B2 + 16B3, seen in both Raman and infrared spectra.", "Only a few kinds of bond are examined in naming a mode's motion, so it may also stretch others.", "The lines are at their harmonic, transverse frequencies. Stability away from Γ wasn't calculated. Intensities are areas, averaged over directions and for a mole of the formula as it's written. A relative one has the largest as 100, and is null where symmetry forbids the line. Brackets give the direction of the field that is absorbed. Only the main shares of the kinetic energy are given.", "The remaining notes are on the crystal's structure and ground state.", "Where the moments lie on non-metals, the gap in r²SCAN can be far narrower than a hybrid functional's.", "r²SCAN can choose the wrong magnetic order, or give one to a crystal that really has none."], "caution": "The crystal's structure or ground state is in some doubt; see the notes after the results.", "structure": {"cell": {"a": 7.468, "b": 10.108, "c": 7.345}, "sites": [["Y", "4a", 0.0271, 0, 0], ["Y", "8c", 0.2289, 0.272, 0.7549], ["Ge", "4a", 0.4863, 0, 0], ["O", "4b", 0, 0.134, 0.25], ["O", "4b", 0, 0.5609, 0.25], ["O", "4b", 0, 0.8625, 0.25], ["O", "8c", 0.189, 0.3874, 0.0317], ["O", "8c", 0.1964, 0.3749, 0.4744]], "relaxed_in": "r²SCAN", "starting_structure": "a calculated one from the Alexandria database"}, "values": {"infrared_active_lines": 49, "strongest_line_cm-1": 301, "its_intensity_km_per_mol": 1446, "total_intensity_km_per_mol": 8912, "highest_polar_longitudinal_frequency_cm-1": 733, "lines": [{"frequency_cm-1": 94, "symmetry": "B3 (∥ a)", "relative_intensity": 8, "raman_active": true, "kinetic_energy": "Y 87%"}, {"frequency_cm-1": 94, "symmetry": "B2 (∥ b)", "relative_intensity": 0, "raman_active": true, "kinetic_energy": "Y 51%, O 47%"}, {"frequency_cm-1": 95, "symmetry": "B1 (∥ c)", "relative_intensity": 0, "raman_active": true, "kinetic_energy": "O 64%, Y 35%"}, {"frequency_cm-1": 102, "symmetry": "A", "relative_intensity": null, "raman_active": true, "kinetic_energy": "Y 91%"}, {"frequency_cm-1": 130, "symmetry": "A", "relative_intensity": null, "raman_active": true, "kinetic_energy": "Y 86%"}, {"frequency_cm-1": 132, "symmetry": "B1 (∥ c)", "relative_intensity": 0, "raman_active": true, "kinetic_energy": "Y 87%"}, {"frequency_cm-1": 147, "symmetry": "B1 (∥ c)", "relative_intensity": 0, "raman_active": true, "kinetic_energy": "Y 60%, O 27%"}, {"frequency_cm-1": 154, "symmetry": "B2 (∥ b)", "relative_intensity": 7, "raman_active": true, "kinetic_energy": "Y 46%, Ge 30%, O 24%"}, {"frequency_cm-1": 158, "symmetry": "B3 (∥ a)", "relative_intensity": 21, "raman_active": true, "kinetic_energy": "Y 50%, O 43%"}, {"frequency_cm-1": 167, "symmetry": "B1 (∥ c)", "relative_intensity": 0, "raman_active": true, "kinetic_energy": "Y 59%, Ge 32%"}, {"frequency_cm-1": 175, "symmetry": "A", "relative_intensity": null, "raman_active": true, "kinetic_energy": "Y 94%"}, {"frequency_cm-1": 178, "symmetry": "B1 (∥ c)", "relative_intensity": 0, "raman_active": true, "kinetic_energy": "Y 78%"}, {"frequency_cm-1": 186, "symmetry": "B2 (∥ b)", "relative_intensity": 21, "raman_active": true, "kinetic_energy": "Y 57%, O 37%"}, {"frequency_cm-1": 198, "symmetry": "B1 (∥ c)", "relative_intensity": 0, "raman_active": true, "kinetic_energy": "Y 68%, Ge 26%"}, {"frequency_cm-1": 208, "symmetry": "A", "relative_intensity": null, "raman_active": true, "kinetic_energy": "O 53%, Ge 38%"}, {"frequency_cm-1": 208, "symmetry": "B3 (∥ a)", "relative_intensity": 16, "raman_active": true, "kinetic_energy": "Y 50%, Ge 28%, O 22%"}, {"frequency_cm-1": 211, "symmetry": "B1 (∥ c)", "relative_intensity": 0, "raman_active": true, "kinetic_energy": "Ge 45%, O 36%, Y 19%"}, {"frequency_cm-1": 220, "symmetry": "B3 (∥ a)", "relative_intensity": 3, "raman_active": true, "kinetic_energy": "Y 83%, O 17%"}, {"frequency_cm-1": 236, "symmetry": "B2 (∥ b)", "relative_intensity": 9, "raman_active": true, "kinetic_energy": "Y 71%, O 27%"}, {"frequency_cm-1": 244, "symmetry": "B2 (∥ b)", "relative_intensity": 3, "raman_active": true, "kinetic_energy": "Y 59%, O 23%, Ge 18%"}, {"frequency_cm-1": 248, "symmetry": "A", "relative_intensity": null, "raman_active": true, "kinetic_energy": "Y 83%, O 17%"}, {"frequency_cm-1": 248, "symmetry": "B1 (∥ c)", "relative_intensity": 15, "raman_active": true, "kinetic_energy": "O 79%, Ge 20%"}, {"frequency_cm-1": 262, "symmetry": "B2 (∥ b)", "relative_intensity": 0, "raman_active": true, "kinetic_energy": "O 37%, Y 36%, Ge 28%"}, {"frequency_cm-1": 269, "symmetry": "B3 (∥ a)", "relative_intensity": 0, "raman_active": true, "kinetic_energy": "O 48%, Y 46%"}, {"frequency_cm-1": 271, "symmetry": "B1 (∥ c)", "relative_intensity": 13, "raman_active": true, "kinetic_energy": "O 97%"}, {"frequency_cm-1": 285, "symmetry": "B2 (∥ b)", "relative_intensity": 8, "raman_active": true, "kinetic_energy": "Ge 47%, Y 30%, O 23%"}, {"frequency_cm-1": 288, "symmetry": "A", "relative_intensity": null, "raman_active": true, "kinetic_energy": "O 60%, Ge 32%"}, {"frequency_cm-1": 301, "symmetry": "B1 (∥ c)", "relative_intensity": 100, "raman_active": true, "kinetic_energy": "O 82%"}, {"frequency_cm-1": 320, "symmetry": "A", "relative_intensity": null, "raman_active": true, "kinetic_energy": "O 98%"}, {"frequency_cm-1": 322, "symmetry": "B3 (∥ a)", "relative_intensity": 13, "raman_active": true, "kinetic_energy": "O 96%"}, {"frequency_cm-1": 334, "symmetry": "B2 (∥ b)", "relative_intensity": 13, "raman_active": true, "kinetic_energy": "Y 68%, O 28%"}, {"frequency_cm-1": 339, "symmetry": "B2 (∥ b)", "relative_intensity": 76, "raman_active": true, "kinetic_energy": "O 86%"}, {"frequency_cm-1": 345, "symmetry": "B1 (∥ c)", "relative_intensity": 28, "raman_active": true, "kinetic_energy": "O 88%"}, {"frequency_cm-1": 357, "symmetry": "B3 (∥ a)", "relative_intensity": 4, "raman_active": true, "kinetic_energy": "O 98%"}, {"frequency_cm-1": 363, "symmetry": "A", "relative_intensity": null, "raman_active": true, "kinetic_energy": "O 80%, Y 18%"}, {"frequency_cm-1": 364, "symmetry": "B1 (∥ c)", "relative_intensity": 28, "raman_active": true, "kinetic_energy": "O 90%"}, {"frequency_cm-1": 376, "symmetry": "B2 (∥ b)", "relative_intensity": 0, "raman_active": true, "kinetic_energy": "O 89%"}, {"frequency_cm-1": 377, "symmetry": "B3 (∥ a)", "relative_intensity": 33, "raman_active": true, "kinetic_energy": "O 84%"}, {"frequency_cm-1": 389, "symmetry": "A", "relative_intensity": null, "raman_active": true, "kinetic_energy": "O 90%"}, {"frequency_cm-1": 397, "symmetry": "B3 (∥ a)", "relative_intensity": 0, "raman_active": true, "kinetic_energy": "O 98%"}, {"frequency_cm-1": 402, "symmetry": "A", "relative_intensity": null, "raman_active": true, "kinetic_energy": "O 92%"}, {"frequency_cm-1": 410, "symmetry": "B3 (∥ a)", "relative_intensity": 47, "raman_active": true, "kinetic_energy": "O 85%"}, {"frequency_cm-1": 415, "symmetry": "B2 (∥ b)", "relative_intensity": 22, "raman_active": true, "kinetic_energy": "O 78%, Ge 21%"}, {"frequency_cm-1": 438, "symmetry": "B1 (∥ c)", "relative_intensity": 0, "raman_active": true, "kinetic_energy": "O 99%"}, {"frequency_cm-1": 445, "symmetry": "B3 (∥ a)", "relative_intensity": 31, "raman_active": true, "kinetic_energy": "O 95%"}, {"frequency_cm-1": 448, "symmetry": "B1 (∥ c)", "relative_intensity": 0, "raman_active": true, "kinetic_energy": "O 94%"}, {"frequency_cm-1": 476, "symmetry": "B2 (∥ b)", "relative_intensity": 28, "raman_active": true, "kinetic_energy": "O 93%"}, {"frequency_cm-1": 480, "symmetry": "A", "relative_intensity": null, "raman_active": true, "kinetic_energy": "O 99%"}, {"frequency_cm-1": 489, "symmetry": "B2 (∥ b)", "relative_intensity": 0, "raman_active": true, "kinetic_energy": "O 99%"}, {"frequency_cm-1": 498, "symmetry": "B1 (∥ c)", "relative_intensity": 0, "raman_active": true, "kinetic_energy": "O 94%"}, {"frequency_cm-1": 503, "symmetry": "B3 (∥ a)", "relative_intensity": 5, "raman_active": true, "kinetic_energy": "O 92%"}, {"frequency_cm-1": 509, "symmetry": "B2 (∥ b)", "relative_intensity": 8, "raman_active": true, "kinetic_energy": "O 92%"}, {"frequency_cm-1": 510, "symmetry": "B1 (∥ c)", "relative_intensity": 5, "raman_active": true, "kinetic_energy": "O 98%"}, {"frequency_cm-1": 521, "symmetry": "B3 (∥ a)", "relative_intensity": 8, "raman_active": true, "kinetic_energy": "O 96%"}, {"frequency_cm-1": 537, "symmetry": "B3 (∥ a)", "relative_intensity": 4, "raman_active": true, "kinetic_energy": "O 99%"}, {"frequency_cm-1": 557, "symmetry": "A", "relative_intensity": null, "raman_active": true, "kinetic_energy": "O 99%"}, {"frequency_cm-1": 565, "symmetry": "A", "relative_intensity": null, "raman_active": true, "kinetic_energy": "O 90%", "motion": "stretches Ge–O"}, {"frequency_cm-1": 590, "symmetry": "B1 (∥ c)", "relative_intensity": 4, "raman_active": true, "kinetic_energy": "O 97%"}, {"frequency_cm-1": 603, "symmetry": "B2 (∥ b)", "relative_intensity": 19, "raman_active": true, "kinetic_energy": "O 94%"}, {"frequency_cm-1": 622, "symmetry": "B3 (∥ a)", "relative_intensity": 8, "raman_active": true, "kinetic_energy": "O 96%", "motion": "stretches Ge–O"}, {"frequency_cm-1": 650, "symmetry": "B1 (∥ c)", "relative_intensity": 2, "raman_active": true, "kinetic_energy": "O 98%", "motion": "stretches Ge–O"}, {"frequency_cm-1": 668, "symmetry": "A", "relative_intensity": null, "raman_active": true, "kinetic_energy": "O 99%", "motion": "stretches Ge–O"}, {"frequency_cm-1": 720, "symmetry": "B3 (∥ a)", "relative_intensity": 3, "raman_active": true, "kinetic_energy": "O 99%", "motion": "stretches Ge–O"}]}, "ground_state": {"method": "r²SCAN", "program": "dft", "energy_above_hull_meV_per_atom": 92, "magnetic_order": "ferromagnetic", "kind_of_order_is_decided_in_this_method": false}, "notes_on_the_results": {"notes": ["The Born charges, as means over directions and each element's atoms, are 3.92 for Y, 3.43 for Ge and −2.17 for O. A line's dipole needn't follow from the mean Born charges, since their principal values run from 3.05 to 5.19 for Y, from 1.42 to 4.50 for Ge and from −3.45 to −0.79 for O.", "The remaining notes are on the crystal's structure and ground state.", "The magnetic order is undecided, since the lowest states are too close to rank with confidence.", "The gap depends on the order: in r²SCAN and on the same k-points, another state, with opposed spins and no net moment, has a gap that is 0.09 eV wider."]}, "run_times": {"this_property": ["r²SCAN finite-difference Γ-point phonons with their ground state (22 atoms, 144 k-points, spin-polarised): 1.9 min on one H100 GPU.", "r²SCAN single point with Berry-phase polarisation, 19 runs (22 atoms, 180 k-points, spin-polarised): 11 to 24 s each on one H100 GPU, summing to 5.6 min.", "r²SCAN single point with Berry-phase polarisation, 18 runs (22 atoms, 180 k-points, spin-polarised): 76 s to 3.7 min each on 16 vCPUs, summing to 40 min.", "HSE06 single point (22 atoms, 36 k-points, spin-polarised): 87 s on 16 vCPUs (AMD EPYC).", "HSE06 DFPT permittivity and Born charges with their ground state (22 atoms, 36 k-points, 144-point k-mesh for the field's response in a reduced basis, 2×2×2 k-mesh for the exact exchange in that response, spin-polarised): 90 min on 32 vCPUs (Intel Xeon).", "Together these used 59 vCPU-hours and 7.5 min of an H100."]}}